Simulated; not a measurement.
{"subject": "Diffusion of one Ti adatom at a B step (with a triangular microfacet) of Rh(111)", "series": ["Adatoms at a B step (with a triangular microfacet) of Rh(111), in which the adatom changes", "Ti adatoms at a B step (with a triangular microfacet) of metals' close-packed faces, in which the substrate's metal changes"], "substrate": "The cell has Rh₉₆ and one adatom, in 10.69 × 12.54 Å at 90°, and is 24.7 Å high. It was cut from the fcc crystal (a = 3.780 Å in PBEsol), with close-packed rows along x, and its lowest 48 atoms are held. The slab is the vicinal (3 3 2) face, whose straight steps have no kinks and lie only five or six rows apart. The clean slab was relaxed in each semilocal method, also from one random shake, which found nothing lower by over 0.02 eV. No other reconstruction was tried, whatever the real face does.", "method": {"PBEsol": "Plane-wave PAW in the DFT code, with a cutoff of 420 eV (the middle of a smooth one), 3 × 3 k-points centred on Γ, Gaussian smearing of 0.15 eV extrapolated to zero, and a dipole correction. Sites and saddles were run without spin, unless a test of each found a lower magnetic state. Each site and saddle is converged to 0.03 eV/Å on DFT's own forces, and each saddle's DFT curvature along its path is negative or nearly zero, unless a doubt says otherwise. Forces had an SCF tolerance of 1e-6 eV an atom, which is looser than the default. Each energy had the default, and the program's search for lower electronic states. In a magnetic slab that search keeps the order of the slab's moments.", "r²SCAN+rVV10": "Converged in the same way at its own lattice constant (+0.2%), with a cutoff of 450 eV. Its points began at PBEsol's, and it had no search of its own for other sites or paths.", "RPBE": "Converged in the same way at its own lattice constant (+1.9%), with a cutoff of 420 eV. Its points began at PBEsol's, and it had no search of its own for other sites or paths.", "search": "The learned potential PET-MAD-S v1.6.0, corrected to this case's 33 PBEsol points, proposed the structures. From 19 unlike places it found 8 sites and traced 7 paths between sites, and 1 exchange with one surface atom, of which DFT followed the lowest if it came within about 0.6 eV of the hops. Every energy here is DFT's, but which sites a saddle joins, and the stability of each point in other directions, rest on that corrected potential.", "left_out": "The energies have no zero-point or thermal part, and no spin–orbit coupling. The cell is neutral, and the surface has no defects but those named."}, "known_errors": ["Against 5 measured barriers along steps, r²SCAN+rVV10's median error is 35% (0.27 eV), and against 10 measured Ehrlich–Schwoebel barriers it is 0.15 eV (120% of their mean size), with 0.68 eV the worst. PBEsol's are 39% and 136%, and RPBE's 30% and 98%. Always guessing the median measured value would err by 18% and 0.05 eV (44%), so both miss our marks. It was noticed afterwards that one measured descent probably counts from a trap at the step's brink. Counted so, r²SCAN+rVV10's median error falls to 0.10 eV (85%), which still misses. Real steps have kinks, at which descent can be easier. On flat faces, mostly of metals, r²SCAN+rVV10's barriers have a median error of 26% against 87 measurements, which misses our mark of 20%.", "Against 26 measured adsorption energies of metal atoms, nearly all on metals, r²SCAN+rVV10's median error is 26% (0.53 eV; always guessing the measured median gives 15%), and it binds too strongly in 21. That misses our mark of 10%.", "A harder search from other starts, begun on another potential, was made for 7 random cases of this sort (1 slower one had not ended, and may do worse). It changed none of 27 barriers by over 0.03 eV, and 1 more had a value in only one of the searches. Rearranged structures are only met by chance, and it met one over 0.1 eV below the usual search's lowest in none of those cases.", "In 4 random cases at steps, one more layer with a finer k-mesh and more vacuum changed barriers by a mean of 0.02 eV (4% of their mean size) and at most 0.05 eV, and adsorption energies by a mean of 0.01 eV (1% or less of their mean size) and at most 0.01 eV. It changed one case's Ehrlich–Schwoebel barriers by more, from +0.09 to -0.06 eV by a hop, and from -0.07 to -0.16 by exchange. Wider terraces weren't tried. "], "meanings": "An adsorption energy is from the clean slab and the free atom, and is negative where the atom binds. The terrace's hop runs along the step, between the first and second rows behind the edge's own. A barrier for descending counts from the lowest site at the brink, or from the terrace's if the brink has none. An Ehrlich–Schwoebel barrier is the descent's saddle less that of the terrace's hop. In an exchange the adatom takes the place of an atom of the edge, and pushes it out to the step's foot. Exchange on the terrace and along the foot isn't covered, though on some (100) faces it is the terrace's easier move.", "doubts": ["Some of these results are doubtful; see the notes after them."], "energies_eV": {"barrier for hopping on the terrace": {"PBEsol": 0.296, "r²SCAN+rVV10": 0.31, "RPBE": 0.27}, "barrier for hopping along the step's foot": {"PBEsol": 0.156, "r²SCAN+rVV10": 0.154, "RPBE": 0.125}, "barrier for descending by a hop": {"PBEsol": 0.802, "r²SCAN+rVV10": 0.829, "RPBE": 0.754}, "Ehrlich–Schwoebel barrier, by a hop": {"PBEsol": 0.649, "r²SCAN+rVV10": 0.683, "RPBE": 0.611}, "barrier for descending by exchange": {"PBEsol": 0.297, "r²SCAN+rVV10": 0.22, "RPBE": 0.206}, "Ehrlich–Schwoebel barrier, by exchange": {"PBEsol": 0.143, "r²SCAN+rVV10": 0.075, "RPBE": 0.064}, "energy at the step's foot, from the terrace": {"PBEsol": -0.604, "r²SCAN+rVV10": -0.593, "RPBE": -0.495}, "adsorption energy at the step's foot": {"PBEsol": -7.659, "r²SCAN+rVV10": -6.806, "RPBE": -6.395}}, "agreement_between_methods": ["The barrier for hopping along the step's foot spans 0.031 eV among these 3 methods, or 21% of their mean size.", "The adsorption energy at the step's foot spans 1.264 eV among these 3 methods, or 18% of their mean size.", "Of descent by a hop and descent by exchange, descent by exchange is lower in PBEsol, r²SCAN+rVV10 and RPBE.", "They agree on the sign of each energy that more than one of them gives."], "rates_per_second": {"about": "At 25, 100, 250 and 400 °C, for crossing one copy of that saddle from the site that its barrier counts from, by transition-state theory with no tunnelling or recrossing. Every method takes PBEsol's prefactors, which treat the adatom alone, on a held slab, as a quantum harmonic oscillator. The prefactors haven't been checked against measurements, and an error of 0.1 eV in a barrier changes a rate 49-fold at 25 °C and 5.6-fold at 400 °C.", "hopping on the terrace": {"prefactor": "2.9e12, 2.9e12, 2.9e12, 2.9e12 (from vibrations of 3.7, 3.8 and 9.4 THz at the site, and 4.9 and 9.3 THz across the saddle)", "PBEsol": "2.9e7, 2.9e8, 4.1e9, 1.8e10", "r²SCAN+rVV10": "1.7e7, 1.9e8, 3.0e9, 1.4e10", "RPBE": "8.0e7, 6.6e8, 7.3e9, 2.8e10", "fastest_over_slowest": "4.7, 3.5, 2.4, 2"}, "hopping along the step's foot": {"prefactor": "1.4e12, 1.4e12, 1.4e12, 1.4e12 (from vibrations of 2.1, 3.9 and 7.9 THz at the site, and 6.6 and 7.2 THz across the saddle)", "note": "The barrier is under 3 kT from 250 °C in RPBE, and from 400 °C in PBEsol and r²SCAN+rVV10. The motion is then no longer by separate hops, and the rate is only a scale.", "PBEsol": "3.2e9, 1.1e10, 4.3e10, 9.4e10", "r²SCAN+rVV10": "3.4e9, 1.1e10, 4.5e10, 9.7e10", "RPBE": "1.1e10, 2.8e10, 8.6e10, 1.6e11", "fastest_over_slowest": "3.3, 2.6, 2, 1.7"}, "descending by a hop": {"prefactor": "2.6e12, 2.6e12, 2.6e12, 2.6e12 (from vibrations of 3.6, 4.1 and 9.2 THz at the site, and 5.6 and 9.4 THz across the saddle)", "PBEsol": "7.3e-2, 3.9e1, 4.9e4, 2.6e6", "r²SCAN+rVV10": "2.5e-2, 1.7e1, 2.7e4, 1.6e6", "RPBE": "4.7e-1, 1.7e2, 1.4e5, 6.0e6", "fastest_over_slowest": "19, 10, 5.3, 3.6"}, "descending by exchange": {"prefactor": "2.9e12, 2.9e12, 2.9e12, 2.9e12 (assumed to be that for hopping on the terrace, so these rates may be tenfold off or more)", "PBEsol": "2.8e7, 2.8e8, 4.0e9, 1.7e10", "r²SCAN+rVV10": "5.6e8, 3.1e9, 2.2e10, 6.6e10", "RPBE": "9.6e8, 4.8e9, 3.0e10, 8.4e10", "fastest_over_slowest": "35, 17, 7.5, 4.8"}}, "sites_and_saddles_in_PBEsol": {"terrace site": {"nearest_neighbours_A": "3 Rh at 2.29", "distance_beyond_the_edge's_row_A": -3.77, "height_over_the_edge's_row_A": 1.74, "most_displaced_atom_of_the_slab": "Rh, by 0.11 Å", "adatom's_Bader_charge_e": 1.15, "adatom's_Hirshfeld_moment_muB": 0.0, "change_in_the_work_function_eV": -0.69, "atoms_around_the_adatom_A": "Ti 0.00 0.00 0.00; Rh -1.40 -0.50 -1.74; Rh 1.41 -0.50 -1.74; Rh 0.00 1.87 -1.33; Rh 0.00 -2.75 -2.17; Rh -2.68 1.81 -1.40; Rh 2.68 1.81 -1.40; Rh 0.00 0.67 -3.78"}, "saddle on the terrace": {"energy_over_the_terrace_site_eV": 0.296, "nearest_neighbours_A": "2 Rh at 2.20", "distance_beyond_the_edge's_row_A": -3.3, "height_over_the_edge's_row_A": 1.77, "most_displaced_atom_of_the_slab": "Rh, by 0.12 Å", "adatom's_Bader_charge_e": 1.14, "adatom's_Hirshfeld_moment_muB": 0.0, "change_in_the_work_function_eV": -0.71, "adatom's_rough_share_of_the_motion_along_the_path": 0.94, "atoms_around_the_adatom_A": "Ti 0.00 0.00 0.00; Rh -0.84 1.42 -1.45; Rh 0.60 -1.00 -1.86; Rh 1.87 1.32 -1.42; Rh -2.14 -0.92 -1.85; Rh 0.55 3.59 -1.15; Rh 3.24 -0.92 -1.89; Rh -0.80 0.21 -3.88; Rh -0.80 -3.22 -2.30; Rh -3.49 1.35 -1.51"}, "site at the brink": {"energy_over_the_terrace_site_eV": 0.143, "nearest_neighbours_A": "2 Rh at 2.27, 1 Rh at 2.30", "distance_beyond_the_edge's_row_A": -1.49, "height_over_the_edge's_row_A": 1.69, "most_displaced_atom_of_the_slab": "Rh, by 0.13 Å", "adatom's_Bader_charge_e": 1.13, "adatom's_Hirshfeld_moment_muB": 0.0, "change_in_the_work_function_eV": -0.69, "atoms_around_the_adatom_A": "Ti 0.00 0.00 0.00; Rh 1.42 -0.50 -1.71; Rh -1.42 -0.50 -1.71; Rh 0.00 1.87 -1.33; Rh 0.00 -2.71 -2.12; Rh 2.68 1.77 -1.38; Rh -2.69 1.78 -1.38; Rh 0.00 0.72 -3.72"}, "saddle of the descent by a hop": {"energy_over_the_terrace_site_eV": 0.945, "nearest_neighbours_A": "2 Rh at 2.14", "distance_beyond_the_edge's_row_A": 0.76, "height_over_the_edge's_row_A": 1.46, "most_displaced_atom_of_the_slab": "Rh, by 0.11 Å", "adatom's_Bader_charge_e": 1.04, "adatom's_Hirshfeld_moment_muB": 0.0, "change_in_the_work_function_eV": -0.81, "adatom's_rough_share_of_the_motion_along_the_path": 0.99, "atoms_around_the_adatom_A": "Ti 0.00 0.00 0.00; Rh 1.43 -0.48 -1.52; Rh -1.44 -0.48 -1.52; Rh 0.00 -2.70 -1.88; Rh 0.00 0.76 -3.42; Rh 2.70 -2.74 -1.91; Rh -2.70 -2.74 -1.91"}, "saddle of the descent by exchange": {"energy_over_the_terrace_site_eV": 0.439, "nearest_neighbours_A": "1 Rh at 2.15, 2 Rh at 2.35", "distance_beyond_the_edge's_row_A": -0.81, "height_over_the_edge's_row_A": 1.24, "most_displaced_atom_of_the_slab": "Rh, by 0.99 Å, with its neighbours 1 Ti at 2.15 Å", "adatom's_Bader_charge_e": 1.18, "adatom's_Hirshfeld_moment_muB": 0.0, "change_in_the_work_function_eV": -0.51, "adatom's_rough_share_of_the_motion_along_the_path": 0.42, "atoms_around_the_adatom_A": "Ti 0.00 0.00 0.00; Rh 0.00 1.98 -0.86; Rh -1.40 -1.23 -1.43; Rh 1.40 -1.23 -1.43; Rh -2.64 1.05 -1.06; Rh 2.64 1.05 -1.06; Rh 0.00 -0.03 -3.34; Rh 0.00 -3.47 -1.82; Rh -1.37 2.27 -3.01; Rh 1.37 2.27 -3.01"}, "site at the step's foot": {"energy_over_the_terrace_site_eV": -0.604, "nearest_neighbours_A": "1 Rh at 2.38, 1 Rh at 2.44, 1 Rh at 2.45, 2 Rh at 2.62", "distance_beyond_the_edge's_row_A": 2.32, "height_over_the_edge's_row_A": -0.19, "most_displaced_atom_of_the_slab": "Rh, by 0.10 Å", "adatom's_Bader_charge_e": 1.25, "adatom's_Hirshfeld_moment_muB": 0.0, "change_in_the_work_function_eV": -0.29, "atoms_around_the_adatom_A": "Ti 0.00 0.00 0.00; Rh 0.00 -1.08 -2.12; Rh -1.35 1.21 -1.64; Rh 1.36 1.20 -1.64; Rh -1.33 -2.25 -0.18; Rh 1.34 -2.25 -0.18; Rh -2.68 -1.05 -2.06; Rh 2.69 -1.05 -2.06; Rh 0.00 3.48 -1.32"}, "saddle along the step's foot": {"energy_over_the_terrace_site_eV": -0.448, "nearest_neighbours_A": "2 Rh at 2.25, 1 Rh at 2.53, 1 Rh at 2.54", "distance_beyond_the_edge's_row_A": 2.11, "height_over_the_edge's_row_A": -0.24, "most_displaced_atom_of_the_slab": "Rh, by 0.18 Å", "adatom's_Bader_charge_e": 1.24, "adatom's_Hirshfeld_moment_muB": 0.0, "change_in_the_work_function_eV": -0.29, "adatom's_rough_share_of_the_motion_along_the_path": 0.96, "atoms_around_the_adatom_A": "Ti 0.00 0.00 0.00; Rh -0.01 -2.25 -0.01; Rh -0.01 1.52 -1.66; Rh 1.35 -0.86 -1.96; Rh -1.37 -0.86 -1.96; Rh 2.67 -2.13 -0.09; Rh -2.69 -2.13 -0.09; Rh 2.67 1.42 -1.64; Rh -2.69 1.42 -1.64; Rh -0.01 -3.19 -2.46; Rh -0.01 0.24 -4.05; Rh 1.34 3.69 -1.26; Rh -1.36 3.69 -1.26"}}, "clean_surface": {"work_function_eV": {"PBEsol": 5.09, "r²SCAN+rVV10": 5.02, "RPBE": 4.78}, "largest_Hirshfeld_moment_of_an_atom_muB": {"PBEsol": 0.0, "r²SCAN+rVV10": 0.73, "RPBE": 0.0}}, "free_atom": {"moment_muB": {"PBEsol": 4.0, "r²SCAN+rVV10": 4.0, "RPBE": 3.7}, "note": "Each is that method's lowest state, while the real atom has 2 unpaired electrons (by ASE's table)."}, "notes_on_the_results": {"doubts": ["The clean slab is magnetic in r²SCAN+rVV10 (up to 0.73 μB on an atom), but not in PBEsol and RPBE. That magnetism may be an error of the functional, which its values then carry."]}, "run_times": ["r²SCAN+rVV10 relaxation of a bulk metal in the DFT code (1 atoms): 9 s on 8 vCPUs (AMD EPYC).", "r²SCAN+rVV10 relaxation of a clean slab (96 atoms): 7,066 s on 16 vCPUs (AMD EPYC).", "PBEsol relaxation of a bulk metal in the DFT code (1 atoms): 8 s on 8 vCPUs (AMD EPYC).", "PBEsol relaxation of a clean slab, 2 runs (96 atoms): 196 to 647 s each on 16 vCPUs (AMD EPYC).", "search for sites and paths on the learned potential PET-MAD-S v1.6.0 (97 atoms): 414 s on 8 vCPUs (AMD EPYC).", "PBEsol single points that steer the search in the DFT code, 8 runs (97 atoms): 72 to 306 s each on 16 vCPUs (AMD EPYC, Intel Xeon).", "search for sites and paths on the learned potential PET-MAD-S v1.6.0, corrected to the DFT points so far, 2 runs (97 atoms): 643 to 953 s each on 8 vCPUs (AMD EPYC).", "PBEsol points that settle a minimum, and its search for lower states, in the DFT code, 3 runs (97 atoms): 478 to 649 s each on 16 vCPUs (AMD EPYC).", "PBEsol points that settle a saddle, and its search for lower states, in the DFT code, 4 runs (97 atoms): 585 to 899 s each on 16 vCPUs (AMD EPYC, Intel Xeon).", "PBEsol single point of a clean slab, with the search for lower states, in the DFT code (96 atoms): 812 s on 16 vCPUs (AMD EPYC).", "PBEsol states of a free atom in the DFT code (1 atoms): 24 s on 8 vCPUs (AMD EPYC).", "PBEsol single points for the adatom's vibrations in the DFT code, 6 runs (97 atoms): 250 to 592 s each on 16 vCPUs (AMD EPYC, Intel Xeon).", "r²SCAN+rVV10 single point of a clean slab, with the search for lower states, in the DFT code (96 atoms): 1,578 s on 16 vCPUs (AMD EPYC).", "r²SCAN+rVV10 states of a free atom in the DFT code (1 atoms): 146 s on 8 vCPUs (AMD EPYC).", "r²SCAN+rVV10 points that settle a minimum, and its search for lower states, in the DFT code, 3 runs (97 atoms): 800 to 1,481 s each on 32 vCPUs (AMD EPYC, Intel Xeon).", "r²SCAN+rVV10 points that settle a saddle, and its search for lower states, in the DFT code, 4 runs (97 atoms): 912 to 1,208 s each on 32 vCPUs (AMD EPYC).", "RPBE relaxation of a bulk metal in the DFT code (1 atoms): 8 s on 8 vCPUs (AMD EPYC).", "RPBE relaxation of a clean slab, 2 runs (96 atoms): 241 to 549 s each on 16 vCPUs (AMD EPYC).", "RPBE single point of a clean slab, with the search for lower states, in the DFT code (96 atoms): 771 s on 16 vCPUs (AMD EPYC).", "RPBE states of a free atom in the DFT code (1 atoms): 65 s on 8 vCPUs (AMD EPYC).", "RPBE points that settle a minimum, and its search for lower states, in the DFT code, 3 runs (97 atoms): 610 to 1,887 s each on 16 vCPUs (AMD EPYC, Intel Xeon).", "RPBE points that settle a saddle, and its search for lower states, in the DFT code, 4 runs (97 atoms): 685 to 948 s each on 16 vCPUs (AMD EPYC, Intel Xeon)."]}